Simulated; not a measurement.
{"formula": "MgSiN2", "space_group": "Pna2_1", "property": "lattice thermal conductivity", "of": {"temperature_K": 300}, "method": {"name": "the phonons' Boltzmann equation with three-phonon, four-phonon and isotope scattering, and wave-like tunnelling between branches, on forces from r²SCAN", "program": "The DFT code, phono3py 4.13 and FourPhonon 1.3, with our own scripts for the force constants", "known_error": "In our test of r²SCAN near 300 K on 44 crystals that are bonded in three dimensions, it lay typically 13% above single crystals' measured values and 50% above polycrystals', and one in ten was off by a factor of 2."}, "notes": ["The crystal is taken as perfectly ordered, and any mixing of its elements on one kind of site, as in a solid solution, would usually lower the conductivity, and greatly if their masses differ widely.", "The conductivity is a mean over directions, for the perfect lattice as it is at 0 K, whether or not that survives to this temperature.", "The force constants were fitted to the forces in 86 randomly displaced supercells, with Born charges found by perturbation theory with r²SCAN.", "The strongest bonds set the cubic forces' share, which says little of a loosely held atom.", "The carriers' medians are weighted by the heat that each mode carries, and that of the free path needn't be the product of the other two. These medians follow whichever modes still carry the heat, so more scattering can raise them.", "Branches are counted from the lowest at each wavevector.", "The phonons' mesh has 441 wavevectors, and a listed mode's share of the heat is that of all its equivalent wavevectors together. The modes nearest Γ also stand for the longer waves that the mesh misses, so their shares, and those of the lowest frequencies, depend on the mesh.", "Tunnelling between branches is in the conductivity, and is left out of the shares of the heat and of the medians. Tunnelling isn't calculated again for any figure in grains, with one isotope or without four-phonon scattering.", "The grains' walls are taken to scatter every phonon.", "Wavevectors q are in the reciprocal axes of the conventional cell.", "The remaining notes are on the crystal's structure and ground state.", "The gap in r²SCAN is typically 20 to 30% too narrow, by our tests."], "caution": "The crystal's structure or ground state is in some doubt; see the notes after the results.", "structure": {"cell": {"a": 5.271, "b": 6.454, "c": 4.985}, "sites": [["Mg", "4a", 0.0846, 0.1228, 0], ["Si", "4a", 0.0701, 0.6255, 0.0124], ["N", "4a", 0.0484, 0.5953, 0.3594], ["N", "4a", 0.1094, 0.1557, 0.423]], "relaxed_in": "r²SCAN", "starting_structure": "a calculated one from the Materials Project"}, "values": {"conductivity_W_per_m_K": 58, "conductivity_by_axis_W_per_m_K": {"a": 54, "b": 61, "c": 60}, "isotopically_pure_conductivity_W_per_m_K": 61, "conductivity_in_100_nm_grains_W_per_m_K": 22, "lattice_thermal_diffusivity_mm2_per_s": 25, "isochoric_heat_capacity_MJ_per_m3_K": 2.37, "heat_carriers": {"median_free_path_nm": 220, "median_speed_km_per_s": 5.7, "median_lifetime_ps": 35, "percent_of_heat_capacity_that_carries_half_the_heat": 0.89}, "frequency_below_which_heat_is_carried_cm-1": {"50%": 112, "90%": 283}, "percent_of_heat_by_frequency_cm-1": {"0 to 50": 8, "50 to 100": 33, "100 to 150": 29, "150 to 200": 13, "200 to 250": 5, "250 to 300": 3, "300 to 350": 3, "350 to 400": 3, "over 400": 3}, "percent_of_heat_by_branch": {"1": 31, "2": 30, "3": 21, "4": 3, "5": 1, "6": 1, "7 to 48": 13}, "modes_that_carry_the_most_heat": [{"branch": 1, "at": "q = (1/7, 1/7, 1/9)", "equivalent_wavevectors": 8, "frequency_cm-1": 74, "speed_km_per_s": 5.7, "lifetime_ps": 78, "percent_of_heat": 2.7}, {"branch": 2, "at": "q = (0, 0, 1/9)", "equivalent_wavevectors": 2, "frequency_cm-1": 47, "speed_km_per_s": 6.3, "lifetime_ps": 220, "percent_of_heat": 2.7}, {"branch": 2, "at": "q = (0, 1/7, 1/9)", "equivalent_wavevectors": 4, "frequency_cm-1": 64, "speed_km_per_s": 6.2, "lifetime_ps": 120, "percent_of_heat": 2.5}, {"branch": 2, "at": "q = (0, 1/7, 0)", "equivalent_wavevectors": 2, "frequency_cm-1": 50, "speed_km_per_s": 6.7, "lifetime_ps": 180, "percent_of_heat": 2.5}, {"branch": 1, "at": "q = (0, 0, 1/9)", "equivalent_wavevectors": 2, "frequency_cm-1": 39, "speed_km_per_s": 5.2, "lifetime_ps": 270, "percent_of_heat": 2.4}, {"branch": 1, "at": "q = (0, 1/7, 0)", "equivalent_wavevectors": 2, "frequency_cm-1": 48, "speed_km_per_s": 6.5, "lifetime_ps": 180, "percent_of_heat": 2.4}, {"branch": 3, "at": "q = (1/7, 1/7, 1/9)", "equivalent_wavevectors": 8, "frequency_cm-1": 144, "speed_km_per_s": 10, "lifetime_ps": 20, "percent_of_heat": 2.2}, {"branch": 2, "at": "q = (1/7, 0, 0)", "equivalent_wavevectors": 2, "frequency_cm-1": 60, "speed_km_per_s": 6.4, "lifetime_ps": 130, "percent_of_heat": 2.2}], "heat_capacity_weighted_anharmonic_linewidth_percent_of_frequency": 0.41, "cubic_forces_at_classical_thermal_displacements_percent_of_harmonic": 12, "four_phonon_percent_of_heat_carrying_phonons_scattering": 2, "tunnelling_percent_of_conductivity": 1}, "measured": ["The measured thermal conductivity of the lattice is 23 W/(m K), the highest measured value, at 300 K, on a polycrystal (assessed by Bruls et al., Journal of the European Ceramic Society, 2005).", "Defects scatter too, so a real sample's value tends to lie below a perfect crystal's.", "Measured: thermal conductivity 21.9 W/(m K) (ceramic).", "Measured: thermal conductivity 23 W/(m K) (ceramic, 300 K)."], "ground_state": {"method": "r²SCAN", "program": "dft", "energy_above_hull_meV_per_atom": 0, "magnetic_order": "none"}, "notes_on_the_results": {"notes": ["The conductivity would be 2% higher without four-phonon scattering, and 1% lower in the relaxation-time approximation.", "Our own correction for the longest sound waves, which phono3py's mesh samples poorly, gives 16% of the conductivity.", "A separate calculation of its harmonic spectrum, by frozen waves, found no imaginary mode at its own wavevectors.", "The remaining notes are on the crystal's structure and ground state.", "Learned potentials relaxed some other structures of this formula and put them higher, and DFT didn't calculate them, so one may still be lower."]}, "run_times": {"this_property": ["Drawing of randomly displaced supercells: 1 s on 4 vCPUs (AMD EPYC).", "r²SCAN single point, 34 runs: from 19 s (48 atoms, 2×2×2 k-mesh) to 36 s (64 atoms, 6 k-points) on 4 vCPUs (Intel Xeon), summing to 15 min.", "r²SCAN single point, 56 runs: from 6 s (80 atoms, 4 k-points) to 69 s (80 atoms, 2×2×2 k-mesh) on 16 vCPUs, summing to 17 min.", "r²SCAN DFPT permittivity and Born charges with their ground state (16 atoms, 72 k-points, 288-point k-mesh for the field's response in a reduced basis): 45 s on 16 vCPUs (AMD EPYC).", "phono3py and FourPhonon, phonon Boltzmann transport with three-phonon scattering and randomly sampled four-phonon processes, after a fit of force constants to given forces (16 atoms, 441 three-phonon q-points): 2.9 min on 16 vCPUs (AMD EPYC).", "Together these used 6.5 vCPU-hours."]}}